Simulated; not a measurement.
{"formula": "TiAgZn2", "space_group": "Fm-3m", "property": "orbital make-up of the electronic states", "method": {"name": "r²SCAN, with Löwdin's projections of the states", "program": "our DFT code", "known_error": "In our tests on 61 crystals, our DFT code and VASP agreed within 0.05 eV on a centre and 1 point on a share nine times in ten, but another choice of orbitals often changes a share by 10 to 60% of itself, and typically moves a centre by 0.1 eV, or by 0.3 for an early metal's d and 0.7 for a metal's p."}, "notes": ["Our DFT code projects the states on free atoms' orbitals, made orthogonal by Löwdin's method, and our own script averages over energy, so counts and shares are approximate.", "A shell's centre is the mean energy of the middle 80% of its filled states, over all its element's atoms, and its marks are the means around their 10% and 90% points. Its count includes its share of the bonds, so a formally empty shell has one too.", "In our tests against measurement (in arXiv:1505.05245 and arXiv:2007.11150), r²SCAN put the d states of Zn and Cd 1.6 to 3.2 eV too high.", "Energies are from the Fermi level, and states are counted down to −12 eV, or −17 for Ti 3d and Zn 3d. A shell may have gaps between its marks, so its centre is a mean and needn't be a level. Weight in a distant band can pull a mark far out, and the centre too.", "Densities of states are of both spins, and are converged to about 5%, except beside narrow peaks and in dips. Those at the Fermi level are averaged over about 0.1 eV, so beside a steep edge they take in its tail.", "The rest of the states lies in shells that aren't named, such as most elements' outer s, or in no orbital, as between the atoms. Most metals' empty p shells aren't projected on, so their neighbours' counts and shares take in part of that weight."], "caution": "The crystal's structure or ground state is in some doubt; see the notes after the results.", "structure": {"cell": {"a": 6.249}, "sites": [["Ti", "4a", 0, 0, 0], ["Ag", "4b", 0.5, 0.5, 0.5], ["Zn", "8c", 0.25, 0.25, 0.25]], "relaxed_in": "r²SCAN", "starting_structure": "a calculated one from the Alexandria database"}, "values": {"filled_shells": {"Ti 3d": {"electrons_per_atom": 3.4, "centre_eV": -1.61, "lower_mark_eV": -5.3, "upper_mark_eV": -0.3}, "Ag 4d": {"electrons_per_atom": 9.8, "centre_eV": -5.5, "lower_mark_eV": -6.8, "upper_mark_eV": -4.4}, "Zn 3d": {"electrons_per_atom": 9.9, "centre_eV": -7.77, "lower_mark_eV": -8.1, "upper_mark_eV": -7.1}}, "states_at_the_fermi_level_per_eV_per_atom": 0.39, "mean_states_per_eV_per_atom_in_ranges_from_the_fermi_level": {"−1.5 to 0 eV": 0.5, "−0.3 to 0 eV": 0.37, "0 to 0.3 eV": 0.61, "0 to 1.5 eV": 0.81}, "shares_at_the_fermi_level_percent": {"Ti 3d": 74, "Ag 4d": 3, "Zn 3d": 2, "the rest": 22}, "states_at_the_fermi_level_per_eV_per_atom_of_its_element": {"Ti 3d": 1.16, "Ag 4d": 0.046, "Zn 3d": 0.013}}, "ground_state": {"method": "r²SCAN", "program": "our DFT code", "energy_above_hull_meV_per_atom": 136, "magnetic_order": "antiferromagnetic"}, "notes_on_the_results": {"notes": ["Within 1.5 eV of the Fermi level the density of states, per eV and atom and averaged over about 0.1 eV, is highest (1.31) at +1.15 eV. Within 1.5 eV of the Fermi level it is lowest (0.35) at −0.10 eV.", "The remaining notes are on the crystal's structure and ground state.", "Only some starts reach its moments, and DFT often gives such a metal moments that the real one lacks, so this one's may not be real."]}, "run_times": {"this_property": ["Our DFT code, r²SCAN single point with density of states (8 atoms, 10×10×10 k-mesh, 17×17×17 k-mesh for the density of states, spin-polarised): 39 s on 16 vCPUs (Intel Xeon)."]}}